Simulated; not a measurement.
{"material": "amorphous SiO₂/largely crystalline HfO₂ with an oxide layer of 50% La and 50% Ra", "family": "dipole layers between amorphous silica and largely crystalline hafnia", "design": {"dopant": "La", "codopant": "Ra", "share": 50}, "added_cations_1e14_per_cm2": {"La": 3.63, "Ra": 3.63}, "method": "Learned potentials made this structure. NEP89 quenched the two films, and PET-MAD relaxed them, and then, with every mass set to 25 u, melted the middle of the stack at 5000 K, held it at 3200 K for 4.5 ps, cooled it to 1400 K in 9 ps and then to 100 K, and relaxed it. r²SCAN at 500 eV (PAW, Γ point, dipole correction) then relaxed it for up to 12 steps, towards 0.12 eV/Å. Atoms tagged 0 stayed where the potentials put them, and those tagged 2 moved as one body. The undoped stacks' and crystalline oxides' values were calculated beforehand in the DFT code, with the same PAW files. A threshold shift is the vacuum step of a blank, which is the same stack with a layer of HfO₂, less this stack's.", "check_against_measurements": "This method missed its check: for six elements, differences between mean shifts were 0.32 V off, where 0.25 was allowed and predicting no change gives 0.44. That supports a large change's direction, and not its size. The other quantities are unchecked. No measured shift was compared for Ra.", "limits": "There is no silicon channel, gate metal or fixed charge, and the layer was put at the interface by hand. The potentials have no explicit long-range electrostatics. PET-MAD's energies favour large dipoles more than r²SCAN's do, so it probably exaggerates differences between layers. The slab's free faces can set its gap. The melt's height is fixed by an assumed volume for each oxide, which the added thickness mostly repeats.", "note": "This is one small glass. Its step scatters from glass to glass by 0.6 to 1.2 V, depending on the layer, so only the mean of many is a prediction. A state's shares are as the DFT code divides it among the atoms, and another division would give other shares.", "zero_of_the_shifts": "The blank only adds HfO₂ to HfO₂, which should shift nothing, yet its vacuum step lies 0.26 ± 0.05 V from that of the stack with no layer, for an unknown cause. So the zero of these shifts is unsure by about that much, and those from the blank were mostly more negative than the measured ones.", "threshold_shift_of_all_cells_V": {"mean": -1.103, "standard_error": 0.084, "cells": 127, "mean_from_the_stack_with_no_layer": -0.842}, "r2SCAN": {"vacuum_step_hafnia_less_silica_eV": 0.551, "slab_gap_eV": 3.459, "highest_filled_state_shares": {"Si": 0.0, "O": 0.95, "Hf": 0.04, "La": 0.0, "Ra": 0.0}, "lowest_empty_state_shares": {"Si": 0.21, "O": 0.65, "Hf": 0.0, "La": 0.13, "Ra": 0.01}, "threshold_shift_V": -2.33, "largest_force_left_eV_per_angstrom": 0.582, "dopants": {"La": {"effective_coordination_number": 4.56, "oxygen_bond_angstrom": 2.363, "share_of_its_oxygens_on_Si": 0.68, "share_of_its_oxygens_on_Hf": 0.32}, "Ra": {"effective_coordination_number": 6.46, "oxygen_bond_angstrom": 2.82, "share_of_its_oxygens_on_Si": 0.28, "share_of_its_oxygens_on_Hf": 0.72}}, "Si_O_Si_bridges": 43, "oxygens_on_one_Si": 11, "O_O_bonds": 0}, "structure_from_the_learned_potentials": {"cell_angstrom": [10.5, 10.5, 30.0], "elements": "Si O O Si O O O O O O O O O O Si O O O O Si O Si O Si O O O Si O O Si O Si Si O O O O O Si O O Si Si Si Si Si O O O O O O Si Si O O O Si Si Si Si O O O O O O Si Si O O O O O Hf O O Hf Hf O O O Hf Hf O Hf O Hf O O Hf O O O O O O O O O O Hf Hf O Hf O Hf Hf Hf O O Hf O O O O O O O O Hf O O O O O O Hf O O Hf O Hf Hf O Hf O Hf Hf Hf O O O La La O Ra O O O O Ra La O O Ra Ra O La O O", "tags": "011000001100101101111111010100100110011011101011111001101100001100000110122221121212221222111222221221211121111121112211121121211222111122212122111111111111111111", "positions_angstrom": [[5.218, 5.362, 8.044], [0.362, 5.355, 12.298], [8.617, 3.534, 9.515], [4.324, 3.213, 6.155], [1.137, 1.319, 5.97], [6.629, 0.207, 6.173], [0.399, 10.289, 8.125], [4.559, 6.758, 7.484], [3.292, 3.725, 10.03], [3.545, 6.563, 12.096], [2.836, 3.386, 5.513], [2.194, 7.564, 6.7], [0.986, 8.308, 9.91], [7.838, 1.337, 8.29], [1.818, 3.221, 9.417], [9.311, 5.962, 10.388], [4.456, 1.588, 6.283], [9.326, 9.422, 10.084], [6.025, 7.091, 12.008], [7.856, 0.38, 12.239], [5.235, 5.406, 9.624], [4.272, 9.949, 9.468], [3.248, 0.533, 10.035], [4.918, 3.966, 10.329], [0.028, 6.51, 5.552], [8.354, 1.396, 16.028], [10.154, 7.907, 7.706], [9.562, 6.33, 12.037], [5.563, 3.87, 5.278], [4.366, 4.037, 7.577], [7.035, 1.573, 15.097], [4.326, 9.26, 6.332], [7.028, 4.199, 5.98], [9.592, 4.811, 9.209], [10.298, 7.85, 12.106], [3.38, 8.829, 8.696], [7.637, 2.713, 6.189], [5.085, 9.211, 10.628], [2.915, 1.384, 12.506], [1.472, 2.885, 6.249], [0.232, 3.907, 14.63], [9.352, 10.244, 12.513], [4.98, 5.958, 12.571], [0.607, 7.782, 6.382], [1.17, 4.846, 13.736], [0.201, 0.11, 6.503], [10.287, 9.356, 11.437], [5.17, 4.399, 11.875], [1.54, 6.208, 14.516], [1.142, 10.232, 11.585], [7.796, 1.332, 10.925], [1.792, 2.91, 7.841], [9.182, 0.542, 6.192], [5.575, 8.685, 12.102], [7.563, 2.261, 9.613], [9.522, 5.233, 7.602], [6.011, 2.867, 9.812], [1.288, 2.078, 10.408], [10.381, 8.952, 8.938], [7.81, 1.194, 6.688], [5.103, 0.162, 6.725], [3.623, 8.076, 7.271], [0.726, 4.488, 9.52], [6.998, 9.508, 12.288], [5.194, 0.178, 8.332], [0.514, 9.245, 5.668], [6.644, 5.122, 7.275], [0.252, 3.848, 5.776], [9.777, 5.136, 6.014], [2.187, 0.926, 11.195], [6.34, 3.005, 15.035], [8.309, 4.967, 5.293], [3.069, 1.797, 19.941], [5.433, 8.446, 22.897], [5.434, 5.727, 22.712], [1.936, 6.981, 24.294], [1.935, 5.728, 22.712], [4.738, 2.411, 17.689], [1.73, 3.336, 20.389], [5.431, 1.726, 24.286], [7.312, 9.835, 21.065], [3.681, 0.433, 24.65], [4.957, 9.993, 18.496], [7.182, 9.564, 23.183], [0.183, 4.318, 23.2], [1.93, 3.201, 22.904], [8.333, 7.961, 18.519], [7.18, 2.873, 24.72], [8.93, 1.726, 24.288], [8.933, 3.204, 22.907], [3.235, 1.768, 15.441], [4.37, 0.742, 16.703], [0.497, 1.607, 20.323], [7.182, 8.127, 24.716], [1.926, 0.477, 22.699], [8.937, 5.732, 22.718], [8.93, 0.479, 22.699], [1.935, 8.448, 22.896], [9.1, 3.59, 17.944], [0.181, 2.872, 24.722], [5.431, 0.475, 22.698], [8.538, 2.125, 19.839], [3.683, 4.316, 23.193], [3.838, 8.224, 18.149], [2.133, 9.439, 18.988], [5.588, 6.102, 20.462], [3.684, 8.129, 24.715], [4.707, 3.071, 19.52], [8.778, 4.237, 19.951], [9.174, 1.579, 17.831], [8.618, 10.192, 18.746], [3.607, 4.205, 20.991], [5.434, 6.98, 24.295], [8.933, 6.065, 19.1], [3.928, 7.086, 19.811], [5.521, 4.836, 18.946], [7.18, 0.431, 24.655], [3.686, 5.684, 24.667], [8.011, 7.589, 16.616], [5.955, 0.435, 15.532], [0.178, 9.625, 21.053], [3.684, 9.564, 23.179], [7.129, 4.61, 21.019], [3.048, 9.699, 16.482], [7.184, 5.684, 24.673], [4.841, 7.395, 16.685], [8.934, 8.45, 22.905], [0.026, 4.329, 21.02], [9.068, 0.391, 20.63], [5.433, 3.2, 22.901], [0.191, 5.685, 24.676], [1.93, 1.726, 24.287], [2.427, 4.071, 13.134], [1.95, 0.18, 20.505], [5.508, 10.419, 20.428], [5.912, 1.774, 20.253], [0.185, 9.566, 23.181], [0.178, 0.431, 24.656], [8.936, 6.983, 24.301], [1.027, 9.28, 17.189], [7.183, 4.318, 23.198], [6.668, 7.509, 19.636], [3.681, 2.874, 24.716], [0.188, 8.129, 24.714], [4.238, 2.871, 13.783], [1.937, 6.44, 10.718], [1.729, 4.33, 18.802], [0.791, 1.374, 14.543], [8.547, 6.387, 13.243], [10.303, 8.153, 18.277], [3.718, 9.762, 21.111], [4.606, 8.913, 13.323], [1.24, 6.955, 20.395], [3.371, 7.662, 14.899], [2.163, 7.462, 17.207], [0.127, 9.048, 15.364], [6.425, 5.267, 16.472], [0.359, 5.392, 16.892], [7.523, 1.243, 13.544], [8.69, 8.383, 14.588], [0.388, 0.796, 17.275], [4.97, 5.675, 14.141]]}, "structure_after_r2SCAN": {"cell_angstrom": [10.5, 10.5, 30.0], "elements": "Si O O Si O O O O O O O O O O Si O O O O Si O Si O Si O O O Si O O Si O Si Si O O O O O Si O O Si Si Si Si Si O O O O O O Si Si O O O Si Si Si Si O O O O O O Si Si O O O O O Hf O O Hf Hf O O O Hf Hf O Hf O Hf O O Hf O O O O O O O O O O Hf Hf O Hf O Hf Hf Hf O O Hf O O O O O O O O Hf O O O O O O Hf O O Hf O Hf Hf O Hf O Hf Hf Hf O O O La La O Ra O O O O Ra La O O Ra Ra O La O O", "tags": "011000001100101101111111010100100110011011101011111001101100001100000110122221121212221222111222221221211121111121112211121121211222111122212122111111111111111111", "positions_angstrom": [[5.218, 5.362, 8.044], [-0.055, 5.158, 12.311], [8.581, 3.498, 9.498], [4.324, 3.213, 6.155], [1.137, 1.319, 5.97], [6.629, 0.207, 6.173], [0.399, 10.289, 8.125], [4.559, 6.758, 7.484], [3.29, 3.704, 9.994], [3.717, 6.591, 11.57], [2.836, 3.386, 5.513], [2.194, 7.564, 6.7], [0.93, 8.373, 10.003], [7.838, 1.337, 8.29], [1.806, 3.205, 9.424], [9.162, 5.949, 10.307], [4.456, 1.588, 6.283], [9.277, 9.409, 10.026], [6.05, 7.144, 12.15], [7.858, 0.36, 12.259], [5.328, 5.344, 9.609], [4.308, 9.908, 9.48], [3.319, 0.439, 10.181], [4.911, 3.944, 10.336], [0.028, 6.51, 5.552], [8.009, 1.685, 16.118], [10.154, 7.907, 7.706], [9.315, 6.279, 11.974], [5.563, 3.87, 5.278], [4.366, 4.037, 7.577], [6.868, 1.688, 14.968], [4.326, 9.26, 6.332], [7.028, 4.199, 5.98], [9.542, 4.778, 9.204], [10.148, 7.748, 12.047], [3.38, 8.829, 8.696], [7.637, 2.713, 6.189], [5.219, 9.14, 10.53], [2.767, 1.552, 12.497], [1.472, 2.885, 6.249], [0.532, 3.889, 14.669], [9.312, 10.133, 12.435], [4.927, 5.987, 12.47], [0.607, 7.782, 6.382], [1.034, 4.927, 13.589], [0.201, 0.11, 6.503], [10.298, 9.261, 11.361], [5.174, 4.398, 11.874], [1.357, 6.399, 14.164], [1.111, 10.216, 11.654], [7.774, 1.315, 10.945], [1.792, 2.91, 7.841], [9.182, 0.542, 6.192], [5.503, 8.703, 12.08], [7.531, 2.23, 9.627], [9.522, 5.233, 7.602], [5.98, 2.809, 9.823], [1.288, 1.98, 10.306], [10.381, 8.952, 8.938], [7.81, 1.194, 6.688], [5.103, 0.162, 6.725], [3.623, 8.076, 7.271], [0.668, 4.436, 9.54], [6.86, 9.594, 12.394], [5.194, 0.178, 8.332], [0.514, 9.245, 5.668], [6.644, 5.122, 7.275], [0.252, 3.848, 5.776], [9.777, 5.136, 6.014], [2.157, 0.896, 11.214], [6.16, 3.086, 14.642], [8.309, 4.967, 5.293], [2.737, 1.76, 19.91], [5.052, 8.576, 22.775], [5.054, 5.857, 22.59], [1.556, 7.112, 24.172], [1.555, 5.858, 22.59], [4.501, 2.614, 17.339], [1.424, 3.301, 20.358], [5.05, 1.856, 24.164], [6.814, 10.104, 20.917], [3.301, 0.563, 24.528], [4.652, 10.212, 18.407], [6.802, 9.694, 23.06], [-0.197, 4.449, 23.078], [1.55, 3.332, 22.782], [8.131, 7.957, 18.358], [6.799, 3.004, 24.598], [8.549, 1.856, 24.166], [8.552, 3.335, 22.785], [2.982, 1.782, 15.312], [4.176, 0.821, 16.553], [0.104, 1.634, 20.072], [6.801, 8.258, 24.594], [1.546, 0.608, 22.577], [8.556, 5.863, 22.596], [8.549, 0.61, 22.577], [1.554, 8.578, 22.774], [9.141, 3.612, 17.959], [-0.2, 3.003, 24.599], [5.051, 0.606, 22.576], [8.114, 2.165, 19.719], [3.302, 4.446, 23.07], [3.68, 8.345, 18.086], [1.874, 9.461, 18.869], [5.366, 6.224, 20.356], [3.304, 8.26, 24.593], [4.076, 3.38, 19.114], [8.492, 4.277, 19.857], [9.024, 1.627, 17.808], [8.412, 10.167, 18.636], [3.209, 4.281, 20.943], [5.053, 7.11, 24.173], [8.673, 6.065, 18.953], [3.703, 7.217, 19.712], [5.177, 5.012, 18.806], [6.799, 0.562, 24.533], [3.306, 5.815, 24.545], [7.807, 7.571, 16.462], [5.748, 0.567, 15.348], [-0.209, 9.686, 20.942], [3.303, 9.695, 23.056], [6.841, 4.763, 20.902], [2.844, 9.765, 16.359], [6.803, 5.815, 24.55], [4.694, 7.522, 16.615], [8.553, 8.581, 22.782], [-0.244, 4.412, 20.85], [8.649, 0.434, 20.505], [5.053, 3.331, 22.779], [-0.19, 5.816, 24.554], [1.549, 1.856, 24.165], [2.267, 4.446, 12.682], [1.565, 0.182, 20.37], [5.031, 10.864, 20.356], [5.347, 2.215, 20.045], [-0.196, 9.697, 23.058], [-0.202, 0.562, 24.534], [8.555, 7.113, 24.179], [0.822, 9.267, 17.068], [6.802, 4.449, 23.076], [6.48, 7.568, 19.499], [3.3, 3.004, 24.594], [-0.193, 8.259, 24.592], [3.896, 3.108, 13.832], [1.732, 6.3, 11.0], [1.982, 4.081, 18.678], [0.556, 1.254, 14.423], [8.285, 6.366, 13.152], [10.107, 8.106, 18.105], [3.351, 9.866, 21.008], [4.353, 8.969, 13.126], [1.026, 7.042, 20.263], [3.229, 7.774, 14.859], [2.043, 7.499, 17.097], [-0.02, 9.029, 15.221], [6.231, 5.265, 16.389], [0.362, 5.377, 16.919], [7.717, 1.211, 13.613], [8.542, 8.32, 14.454], [0.156, 0.746, 17.122], [4.613, 5.759, 14.029]]}, "run_times": ["melt and quench of 2 cells with the learned potential PET-MAD, 64 runs (162 atoms): 2,928 to 5,736 s each on 4 vCPUs (AMD EPYC, Intel Xeon).", "r²SCAN relaxation, 128 runs (162 atoms): 255 to 2,929 s each on 16 vCPUs (AMD EPYC, Intel Xeon).", "HSE06 single point, 4 runs (162 atoms): 498 to 577 s each on 16 vCPUs (AMD EPYC)."]}